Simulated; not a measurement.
{"formula": "CdTiO3", "space_group": "Pna2_1", "property": "relaxed structure and formation energy", "method": {"name": "r²SCAN", "program": "dft", "known_error": "On oxides and halides in our tests, it missed measured formation enthalpies by 0.07 eV per atom and volumes by 1% on average. Its competing phases and elements may have used any of our builds. Put on one zero, their energies agreed within 0.13 meV per atom in nine of ten, but about one magnetic run in fifty ended in another state."}, "notes": ["A learned potential took the relaxation's first steps, and DFT finished it. No distortion of lower symmetry was looked for, except any that an order of spins or orbitals brings, so the crystal may be unstable against one.", "The hull is built from a list of measured and predicted phases of these elements, in the same method. Most of those were relaxed by a learned potential and then loosely by DFT, which in a few left the potential's cell as it was.", "In our tests the cohesive energies of 22 transition metals missed by 0.4 eV per atom on average, and a compound carries its elements' errors in proportion.", "A label such as O1 counts that element's sites, in the structure's order.", "The formation energy is relative to hcp Cd, ω-Ti (lower in r²SCAN than its usual form) and O₂ molecules.", "A real form can lie above another if it is made at high pressure or temperature. DFT can also misrank two forms, as r²SCAN puts rutile above anatase, and hcp Co above bcc.", "The gap in r²SCAN is typically 20 to 30% too narrow, by our tests."], "structure": {"cell": {"a": 5.428, "b": 5.302, "c": 7.67}, "sites": [["Cd", "4a", 0.0396, 0.0103, 0], ["Ti", "4a", 0.0072, 0.499, 0.2517], ["O", "4a", 0.0295, 0.4071, 0.4883], ["O", "4a", 0.1926, 0.8021, 0.2872], ["O", "4a", 0.2157, 0.7951, 0.6902]], "relaxed_in": "r²SCAN", "before_relaxation": {"source": "a calculated one from the Materials Project", "space_group": "Pna2_1", "cell": {"a": 5.429, "b": 5.312, "c": 7.647}, "sites": [["Cd", "4a", 0.0394, 0.0089, 0], ["Ti", "4a", 0.0011, 0.4989, 0.251], ["O", "4a", 0.0287, 0.4086, 0.4938], ["O", "4a", 0.1958, 0.8014, 0.2913], ["O", "4a", 0.2123, 0.7957, 0.6953]]}}, "values": {"formation_energy_eV_per_atom": -2.521, "energy_above_hull_meV_per_atom": 26, "cohesive_energy_eV_per_atom": 5.38, "band_gap_eV": 2.86, "gap_is_direct": true, "least_direct_gap_eV": 2.86, "density_g_per_cm3": 6.27, "volume_Å3_per_atom": 11.04, "magnetic_order": "none", "dimensions_of_bonding": 3, "is_polar": true, "nearest_neighbours_Å": {"Ti–O": 1.88, "Cd–O": 2.25}, "neighbours": {"Cd": "8 O at 2.25 to 2.80 Å [2 more O at 3.11 to 3.14 Å]", "Ti": "6 O at 1.88 to 2.09 Å [TiO₆ octahedron, uneven bonds, angles 84 to 96°]", "O1": "2 Ti at 1.88 and 2.09 Å and 2 Cd at 2.25 and 2.40 Å", "O2": "2 Ti at 1.92 and 2.03 Å (149° apart) and 3 Cd (1 at 2.29, 1 at 2.60 and 1 at 2.68 Å)", "O3": "2 Ti at 1.91 and 2.03 Å (148° apart) and 3 Cd (1 at 2.26, 1 at 2.48 and 1 at 2.80 Å)"}, "shortest_distances_of_other_pairs_Å": {"Cd–Ti": 3.11, "Cd–Cd": 3.72, "Ti–Ti": 3.79}, "lowest_mixture_of_other_formulas": [{"formula": "Cd2Ti3O8", "space_group": "C2/m", "share_of_atoms": 0.867, "formation_energy_eV_per_atom": -2.715, "structure_is_from": "Alexandria"}, {"formula": "CdO", "space_group": "Fm-3m", "share_of_atoms": 0.133, "formation_energy_eV_per_atom": -1.257, "structure_is_from": "the Materials Project"}], "energy_above_that_mixture_meV_per_atom": 0}, "measured": ["Measured on TiCdO3 (Pnma): band gap 2.8 eV (powder, diffuse reflectance).", "Measured on CdTiO3 (phase not stated): band gap 2.8 eV.", "Measured on CdTiO3 (orthorhombic, Pnma): density 6.5 g/cm³ (298 K).", "Measured on CdTiO3 (phase not stated): formation enthalpy -1231.8 kJ/mol (298 K).", "Measured on CdTiO3 (α): formation enthalpy -294.42 kcal/mol (298 K).", "Measured on CdTiO3 (α): formation enthalpy -294.42 kcal/mol, or -2.5535 eV/atom (298 K).", "Measured: volume 11.03 Å³/atom (diffraction)."], "notes_on_the_results": {"notes": ["Through its 8 O, Cd shares faces with 2 Ti, edges with 4 Cd and 4 Ti, and corners with 6 Cd and 2 Ti. Through its 6 O, Ti shares faces with 2 Cd, edges with 4 Cd, and corners with 2 Cd and 6 Ti (Ti–O–Ti 148 to 150°).", "The crystal lies 26 meV per atom above another structure of this formula, one from the Materials Project in space group R-3. That structure has a formation energy of −2.547 eV per atom and 11.8 Å³ per atom, and is listed with 10 atoms in its primitive cell. On its own mesh of k-points, that structure's gap is 3.5 eV in r²SCAN. The Materials Project or the COD lists a sample in that space group.", "The relaxed crystal is itself among the listed phases, one from the Materials Project, and the Materials Project or the COD lists a sample in its space group.", "No moments survive from a start with parallel spins.", "The band gap is direct, at Γ. The conduction bands are as low at the zone-boundary point k = (0.5, 0.5, 0), to within 0.01 eV. Here k is in the reciprocal axes of the conventional cell."]}, "run_times": {"relaxation_and_ground_state": ["r²SCAN single point (20 atoms, 36 k-points, spin-polarised): 22 s on 4 vCPUs (Intel Xeon 6975P-C).", "r²SCAN relaxation (20 atoms, 36 k-points, 9 steps): 62 s on 4 vCPUs (Intel Xeon Platinum 8223CL).", "r²SCAN relaxation (20 atoms, 200 k-points, 2 steps): 8 s on 16 vCPUs (AMD EPYC).", "r²SCAN single point with band energies, 2 runs (20 atoms, 36 k-points): 27 s (bands at 28 k-points) and 35 s (bands at 72 k-points) on 4 vCPUs (Intel Xeon).", "Together these used 12 vCPU-minutes."]}}